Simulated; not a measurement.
{"formula": "Cs2TeI6", "space_group": "Fm-3m", "property": "the gap in a hybrid whose exact exchange follows the crystal's screening at every distance", "method": {"name": "a range-separated dielectric-dependent hybrid, starting from the crystal as relaxed in r²SCAN+rVV10", "program": "dft", "run_in": "DD-RSH-CAM with spin–orbit coupling", "in_general": "DD-RSH-CAM (Chen et al., 2018, Phys. Rev. Materials 2, 073803) has full exact exchange at short range, and at long range a share 1/ε∞, by r²SCAN. Elements beyond Ni bring spin–orbit coupling, except beside some lanthanides. Zero-point motion is omitted. On 37 semiconductors without O or Cu, at measured cells, its mean error was 0.16 eV, and plain HSE06's 0.22. Many oxides' gaps are 0.5 to 1 eV too wide. The DFT code gives the permittivity, the screening and the levels. Our own scripts fit the range, and find the band edges, taking levels between the k-mesh's points from a like hybrid of shorter range."}, "notes": ["The share at long range is the inverse of the electronic permittivity, which by perturbation theory in r²SCAN is 5.23."], "structure": {"cell": {"a": 11.683}, "sites": [["Cs", "8c", 0.25, 0.25, 0.25], ["Te", "4a", 0, 0, 0], ["I", "24e", 0.252, 0, 0]], "relaxed_in": "r²SCAN+rVV10", "starting_structure": "a calculated one from the Materials Project"}, "values": {"band_gap_by_DD-RSH-CAM_in_eV": 2.11, "excess_of_the_least_direct_gap_over_the_band_gap_by_DD-RSH-CAM_in_eV": 0.28, "electronic_permittivity_by_r²SCAN": 5.23, "inverse_range_of_the_screening_in_Å⁻¹": 1.1}, "notes_on_the_results": {"notes": ["The DFT code calculated the crystal as relaxed in r²SCAN+rVV10, with no atom moved, and made its orbitals self-consistent in the dielectric-dependent hybrid DD-RSH-CAM. Here its share of exact exchange falls from 100% at short range to 19.1% at long range, and the rest is PBE's. The share is half way down when two electrons are 0.43 Å apart.", "The inverse range, μ = 1.10 Å⁻¹, is fitted to the screening, as calculated at 1686 wavevectors in the random-phase approximation on r²SCAN's bands.", "Band gap in DD-RSH-CAM, with spin–orbit coupling: 2.11 eV, indirect, from W to L. The least direct gap is 2.39 eV, at L. Without the coupling the band gap is 2.26 eV. The change that the coupling makes was found on a coarser k-mesh."]}, "run_times": {"this_calculation": ["r²SCAN DFPT permittivity and Born charges with their ground state (9 atoms, 4×4×4 k-mesh, 4×4×4 k-mesh for the density and further k-points of its own for the field's response): 16 s on 16 vCPUs (Intel Xeon).", "RPA@r²SCAN dielectric matrix at one q-point with its ground state (9 atoms, 1 k-point, 1,663 empty bands, 150 eV screening cutoff): 36 s on 16 vCPUs (Intel Xeon).", "DD-RSH-CAM single point, 2 runs (9 atoms): 59 s (3×3×3 k-mesh) and 68 s (4×4×4 k-mesh) on 16 vCPUs (Intel Xeon).", "DD-RSH-CAM's screened stand-in single point with band energies, 2 runs (9 atoms): 86 s (4×4×4 k-mesh, bands at 1 k-point) and 2.4 min (3×3×3 k-mesh, bands at 4 k-points) on 16 vCPUs (Intel Xeon).", "r²SCAN+SOC single point with band energies (9 atoms, 16 k-points, with a search for the band edges over many further k-points): 8 s on 16 vCPUs (Intel Xeon).", "DD-RSH-CAM+SOC single point (9 atoms, 3×3×3 k-mesh): 6.6 min on 16 vCPUs (Intel Xeon).", "DD-RSH-CAM's screened stand-in+SOC single point with band energies (9 atoms, 3×3×3 k-mesh, bands at 2 k-points): 5.5 min on 32 vCPUs (Intel Xeon).", "Together these used 6.6 vCPU-hours."]}}